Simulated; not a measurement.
{"formula": "Sr3Zn4Sn4", "space_group": "Immm", "property": "relaxed structure and formation energy", "method": {"name": "r²SCAN", "program": "dft", "known_error": "On alloys and other crystals with few anions or none in our tests, it missed measured formation enthalpies by 0.05 eV per atom and volumes by 1.5% on average. Its competing phases and elements may have used any of our builds. Put on one zero, their energies agreed within 0.13 meV per atom in nine of ten, but about one magnetic run in fifty ended in another state."}, "notes": ["A learned potential took the relaxation's first steps, and DFT finished it. No distortion of lower symmetry was looked for, except any that an order of spins or orbitals brings, so the crystal may be unstable against one.", "The values with spin–orbit coupling rest on a further run, with no atom moved. All the others leave it out.", "The hull is built from a list of measured and predicted phases of these elements, in the same method. Most of those were relaxed by a learned potential and then loosely by DFT, which in a few left the potential's cell as it was.", "The states at the Fermi level are averaged over about 0.1 eV.", "A label such as Sr1 counts that element's sites, in the structure's order.", "The formation energy is relative to fcc Sr (ferromagnetic in r²SCAN, unlike the real metal; the moments lower that metal by about 8 meV per Sr atom), hcp Zn and grey Sn.", "r²SCAN puts grey tin, the reference for Sn, about 0.1 eV per atom too far below white tin, the metal (against the real difference in Mehl et al., arXiv:2010.07168). So a metal's formation energy can be about 0.1 eV too high for each Sn atom, as our fit to measured intermetallics also finds, with a wide scatter. That changes its energy above the hull only where elemental Sn is a competing phase."], "caution": "Some of these results are doubtful; see the notes after them.", "structure": {"cell": {"a": 4.577, "b": 4.695, "c": 27.229}, "sites": [["Sr", "2a", 0, 0, 0], ["Sr", "4j", 0.5, 0, 0.1445], ["Zn", "4i", 0, 0, 0.4546], ["Zn", "4j", 0.5, 0, 0.3094], ["Sn", "4i", 0, 0, 0.2493], ["Sn", "4j", 0.5, 0, 0.4055]], "relaxed_in": "r²SCAN", "before_relaxation": {"source": "a calculated one from the Alexandria database", "space_group": "Immm", "cell": {"a": 4.623, "b": 4.684, "c": 27.577}, "sites": [["Sr", "2a", 0, 0, 0], ["Sr", "4j", 0.5, 0, 0.1443], ["Zn", "4i", 0, 0, 0.4547], ["Zn", "4j", 0.5, 0, 0.3101], ["Sn", "4i", 0, 0, 0.2491], ["Sn", "4j", 0.5, 0, 0.4059]]}}, "values": {"formation_energy_eV_per_atom": -0.475, "energy_above_hull_meV_per_atom": 46, "cohesive_energy_eV_per_atom": 2.69, "band_gap_eV": 0.0, "states_at_fermi_level_per_eV_per_atom": 0.31, "unenhanced_sommerfeld_coefficient_mJ_per_K2_per_mol_of_atoms": 0.74, "density_g_per_cm3": 5.67, "volume_Å3_per_atom": 26.59, "magnetic_order": "none", "formation_energy_with_spin_orbit_eV_per_atom": -0.475, "band_gap_with_spin_orbit_eV": 0.0, "states_at_fermi_level_with_spin_orbit_per_eV_per_atom": 0.32, "dimensions_of_bonding": 3, "is_polar": false, "nearest_neighbours_Å": {"Zn–Zn": 2.47, "Zn–Sn": 2.62, "Sr–Sn": 3.48, "Sr–Zn": 3.5}, "neighbours": {"Sr1": "4 Sn at 3.48 Å and 8 Zn at 3.50 Å", "Sr2": "6 Zn (4 at 3.51 and 2 at 3.58 Å) and 8 Sn (4 at 3.55, 2 at 3.66 and 2 at 3.72 Å)", "Zn1": "1 Zn at 2.47 Å, 2 Sn at 2.65 Å and 6 Sr (4 at 3.50 and 2 at 3.58 Å)", "Zn2": "5 Sn (1 at 2.62, 2 at 2.81 and 2 at 2.84 Å) and 4 Sr at 3.51 Å", "Sn1": "4 Zn (2 at 2.81 and 2 at 2.84 Å), 4 Sn at 3.28 Å and 4 Sr (2 at 3.66 and 2 at 3.72 Å) [distorted cuboctahedron]", "Sn2": "3 Zn (1 at 2.62 and 2 at 2.65 Å) and 6 Sr (2 at 3.48 and 4 at 3.55 Å)"}, "lowest_mixture_of_other_formulas": [{"formula": "SrZnSn", "space_group": "P6_3/mmc", "share_of_atoms": 0.444, "formation_energy_eV_per_atom": -0.62, "structure_is_from": "the Materials Project"}, {"formula": "SrSn2", "space_group": "P6_3mc", "share_of_atoms": 0.324, "formation_energy_eV_per_atom": -0.604, "structure_is_by_analogy": true}, {"formula": "Sr4Zn51", "space_group": "R-3", "share_of_atoms": 0.233, "formation_energy_eV_per_atom": -0.219, "structure_is_from": "the Materials Project"}], "energy_above_that_mixture_meV_per_atom": 46}, "notes_on_the_results": {"notes": ["Another structure of this formula, one from Alexandria in space group Immm too but with its atoms arranged differently, lies 25 meV per atom below the crystal. That structure has a formation energy of −0.500 eV per atom and 26.4 Å³ per atom, and is listed with 11 atoms in its primitive cell. On its own mesh of k-points, that structure's gap is zero in r²SCAN.", "No lower state came from starting with parallel spins."]}, "run_times": {"relaxation_and_ground_state": ["The learned potential PET-MAD, first guess at the structure, which DFT may not use (11 atoms): 15 s on 4 vCPUs (Intel Xeon).", "r²SCAN single point, 5 runs (11 atoms): from 13 s (120 k-points, light settings) to 32 s (324 k-points) on 4 vCPUs (AMD EPYC), summing to 1.8 min.", "r²SCAN relaxation, 2 runs (11 atoms, 5 steps): 7 s (128 k-points) and 16 s (324 k-points) on 16 vCPUs (AMD EPYC).", "r²SCAN single point with band energies (11 atoms, 144 k-points, bands at 142 k-points): 15 s on 16 vCPUs (AMD EPYC).", "r²SCAN single point with density of states (11 atoms, 144 k-points, 1,152-point k-mesh for the density of states): 19 s on 16 vCPUs (AMD EPYC).", "r²SCAN+SOC single point with density of states (11 atoms, 144 k-points, 1,152-point k-mesh for the density of states): 36 s on 16 vCPUs (AMD EPYC).", "Together these used 33 vCPU-minutes."]}}